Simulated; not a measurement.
{"formula": "CaMgSi2O6", "space_group": "C2/c", "property": "band gap", "method": {"name": "HSE06, without phonons or spin–orbit coupling, but for the values that name the coupling", "program": "dft"}, "notes": ["HSE06's band edges were sought on its k-mesh, at points where the ground state's bands lie at or near their edges, and where its own levels pointed to a narrower gap. So a place that symmetry doesn't fix is usually taken from those bands, and is only rough.", "Coordinates of k are in the reciprocal axes of the conventional cell.", "The remaining notes are on the crystal's structure and ground state.", "A crystal with this formula and space group has been made, but this one began from another, predicted structure, and needn't have the same arrangement of atoms."], "values": {"band_gap_eV": 6.37, "gap_type": "indirect, but nearly direct", "valence_top_at": "near k = (0, 0.57, 0)", "conduction_bottom_at": "Γ", "least_direct_gap_eV": 6.4, "least_direct_gap_at": "Γ", "band_gap_with_spin_orbit_eV": 6.37}, "structure": {"cell": {"a": 10.279, "b": 9.494, "c": 5.51, "beta": 112.22}, "sites": [["Ca", "4e", 0, 0.1065, 0.25], ["Mg", "4e", 0, 0.7484, 0.25], ["Si", "8f", 0.2044, 0.4161, 0.1759], ["O", "8f", 0.1148, 0.274, 0.1232], ["O", "8f", 0.1262, 0.0996, 0.6934], ["O", "8f", 0.1588, 0.4813, 0.8741]], "relaxed_in": "r²SCAN", "starting_structure": "a calculated one from the Alexandria database"}, "ground_state": {"method": "r²SCAN", "program": "dft", "energy_above_hull_meV_per_atom": 80, "band_gap_eV": 5.25, "magnetic_order": "none"}, "notes_on_the_results": {"notes": ["Spin–orbit coupling doesn't change the gap in r²SCAN on this structure, and so is taken not to change HSE06's.", "The remaining notes are on the crystal's structure and ground state.", "The crystal lies 80 meV per atom above another structure of this formula, a measured one (COD 1000007) in space group C2/c too but with its atoms arranged differently."], "on_the_method": {"known_error": "In our tests on 19 crystals other than halides to which it gave over 6 eV, HSE06 missed the measured gap, mostly an edge of absorption, by 0.65 eV on average, and was usually too narrow."}}, "run_times": {"this_property": ["HSE06 single point with band energies (20 atoms, 24 k-points, bands at 4 k-points): 23 s on 16 vCPUs (Intel Xeon).", "r²SCAN+SOC single point with band energies (20 atoms, 36 k-points, with a search for the band edges over many further k-points): 11 s on 16 vCPUs (AMD EPYC).", "Together these used 9.1 vCPU-minutes.", "Of these, the runs added for a study of the band edges with spin–orbit coupling (methods run: r²SCAN+SOC) used 2.9 vCPU-minutes.", "A calculation may also rest on runs that weren't added for it."]}}